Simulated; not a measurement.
{"formula": "RuPtGa2", "space_group": "P4/mmm", "property": "orbital make-up of the electronic states", "method": {"name": "r²SCAN, with Löwdin's projections of the states", "program": "our DFT code", "known_error": "In our tests on 61 crystals, our DFT code and VASP agreed within 0.05 eV on a centre and 1 point on a share nine times in ten, but another choice of orbitals often changes a share by 10 to 60% of itself, and typically moves a centre by 0.1 eV, or by 0.3 for an early metal's d and 0.7 for a metal's p."}, "notes": ["Our DFT code projects the states on free atoms' orbitals, made orthogonal by Löwdin's method, and our own script averages over energy, so counts and shares are approximate.", "A shell's centre is the mean energy of the middle 80% of its filled states, over all its element's atoms, and its marks are the means around their 10% and 90% points. Its count includes its share of the bonds, so a formally empty shell has one too.", "Energies are from the Fermi level, and states are counted down to −12 eV, or −17 for Ga 4s and Ga 4p. A shell may have gaps between its marks, so its centre is a mean and needn't be a level. Weight in a distant band can pull a mark far out, and the centre too.", "Densities of states are of both spins, and are converged to about 5%, except beside narrow peaks and in dips. Those at the Fermi level are averaged over about 0.1 eV, so beside a steep edge they take in its tail.", "The rest of the states lies in shells that aren't named, such as most elements' outer s, or in no orbital, as between the atoms. Most metals' empty p shells aren't projected on, so their neighbours' counts and shares take in part of that weight.", "These states are calculated without spin–orbit coupling, which would split Pt 5d."], "caution": "The crystal's structure or ground state is in some doubt; see the notes after the results.", "structure": {"cell": {"a": 3.077, "c": 5.929}, "sites": [["Ru", "1a", 0, 0, 0], ["Pt", "1b", 0, 0, 0.5], ["Ga", "2h", 0.5, 0.5, 0.2355]], "relaxed_in": "r²SCAN", "starting_structure": "a calculated one from the Alexandria database"}, "values": {"filled_shells": {"Ru 4d": {"electrons_per_atom": 7.5, "centre_eV": -2.46, "lower_mark_eV": -5.6, "upper_mark_eV": -0.9}, "Pt 5d": {"electrons_per_atom": 9.0, "centre_eV": -3.99, "lower_mark_eV": -6.4, "upper_mark_eV": -1.8}, "Ga 4s": {"electrons_per_atom": 1.0, "centre_eV": -8.1, "lower_mark_eV": -10.5, "upper_mark_eV": -4.1}, "Ga 4p": {"electrons_per_atom": 2.1, "centre_eV": -4.84, "lower_mark_eV": -9.0, "upper_mark_eV": -1.4}}, "states_at_the_fermi_level_per_eV_per_atom": 0.24, "mean_states_per_eV_per_atom_in_ranges_from_the_fermi_level": {"−1.5 to 0 eV": 0.55, "−0.3 to 0 eV": 0.25, "0 to 0.3 eV": 0.23, "0 to 1.5 eV": 0.38}, "shares_at_the_fermi_level_percent": {"Ru 4d": 28, "Pt 5d": 25, "Ga 4p": 25, "Ga 4s": 11, "the rest": 11}, "states_at_the_fermi_level_per_eV_per_atom_of_its_element": {"Ru 4d": 0.27, "Pt 5d": 0.23, "Ga 4s": 0.053, "Ga 4p": 0.12}}, "ground_state": {"method": "r²SCAN", "program": "our DFT code", "energy_above_hull_meV_per_atom": 49, "magnetic_order": "none"}, "notes_on_the_results": {"notes": ["Within 1.5 eV of the Fermi level the density of states, per eV and atom and averaged over about 0.1 eV, is highest (0.95) at the lower end of that range. Within 1.5 eV of the Fermi level it is lowest (0.22) at +0.50 eV.", "The remaining notes are on the crystal's structure and ground state.", "Another structure of this formula, one from Alexandria in space group P4/mmm too but with its atoms arranged differently, lies 19 meV per atom below the crystal."]}, "run_times": {"this_property": ["Our DFT code, r²SCAN single point with density of states (4 atoms, 864 k-points, 4,851-point k-mesh for the density of states): 32 s on 4 vCPUs (Intel Xeon)."]}}